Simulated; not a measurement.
{"formula": "Sr2Sn2Bi", "space_group": "P4/mbm", "property": "electric field gradients and quadrupole couplings", "method": {"name": "r²SCAN+rVV10", "program": "dft", "known_error": "In our tests on 74 crystals, 83 quadrupole couplings of various elements lay typically 10% from the measured ones, and within 25% four times in five, though small ones can be far off."}, "notes": ["The gradients are for atoms at rest. Vzz is the tensor's principal value of largest size. A coupling is the size of eQVzz/h, for the isotope's tabulated quadrupole moment Q (Stone, IAEA, INDC(NDS)-0833, 2021, and for Bi arXiv:2503.19488). The gradients are calculated with harder PAW data than usual, which can change the gradients at elements other than Bi by about a tenth.", "Spin–orbit coupling is left out, which can move the gradients at and beside Sn and Bi. In our tests it moved some heavy elements' by next to nothing, and Bi's in Bi₂Se₃ by over half."], "caution": "Some of these results are doubtful; see the notes after them.", "structure": {"cell": {"a": 8.265, "c": 4.84}, "sites": [["Sr", "4g", 0.1765, 0.6765, 0], ["Sn", "4h", 0.3777, 0.8777, 0.5], ["Bi", "2b", 0, 0, 0.5]], "relaxed_in": "r²SCAN+rVV10", "starting_structure": "a calculated one from the Alexandria database"}, "values": {"sites": {"Sr": {"Vzz_1e21_V_per_m2": 4.34, "asymmetry": 0.75, "isotope": "87Sr", "quadrupole_coupling_size_MHz": 32.0, "highest_NQR_line_MHz": 5.08}, "Sn": {"Vzz_1e21_V_per_m2": -17.8, "asymmetry": 0.25}, "Bi": {"Vzz_1e21_V_per_m2": -80.5, "asymmetry": 0.0, "Vzz_axis": "along c", "isotope": "209Bi", "quadrupole_coupling_size_MHz": 822, "highest_NQR_line_MHz": 137}}}, "ground_state": {"method": "r²SCAN+rVV10", "program": "dft", "energy_above_hull_meV_per_atom": 57, "magnetic_order": "none"}, "notes_on_the_results": {"notes": ["By Löwdin's projections, Bi's p orbital along the axis of Vzz holds 1.35 electrons, and the two across it 0.93 each on average. These counts move charge from anions to cations, so they compare only between sites with like neighbours, and to about 0.03 electron. In our tests such counts followed large changes of a gradient, but not always those of about 10%.", "At Sr and Sn, a coarser mesh of k-points may change the gradient by up to a quarter, or by 0.04 × 10²¹ V/m² where it is small."]}, "run_times": {"this_property": ["r²SCAN+rVV10 single point with electric field gradients, 2 runs (10 atoms, 800 eV cutoff): 32 s (576 k-points) and 53 s (1,176 k-points) on 16 vCPUs (AMD EPYC).", "r²SCAN+rVV10 single point (10 atoms, 252 k-points): 36 s on 4 vCPUs (AMD EPYC).", "Together these used 25 vCPU-minutes."]}}